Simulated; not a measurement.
{"material": "amorphous Hf₆₄Si₂₂Al₁₄ oxide", "family": "amorphous high-κ oxides", "design": {"base": "Hf", "second": "Al", "second_percent": 14, "third": "Si", "third_percent": 22, "fourth": null, "fourth_percent": 0, "nitrogen": 0}, "nominal_atomic_percent": {"Al": 4.78, "Hf": 21.84, "O": 65.87, "Si": 7.51}, "method": "One cell of this glass, which learned potentials quenched from the melt and DFT then relaxed. One cell's values scatter about the glass's. Springs kept the hot anions from pairing. So fast a quench leaves more disorder than a real glass has, and the composition may really crystallise or unmix. VASP then calculated the cells in r²SCAN+rVV10 at one k-point, without spin. A cell counts as relaxed if no force is over 0.15 eV/Å. A learned potential proposes how the ions follow a strain or a field, and directions in which it slides are pinned. That can leave one cell's modulus a fifth too high. The moduli are Voigt's averages, an upper bound. Neighbours are counted within 1.32 times the cation's usual distance to its three nearest anions, and their means are over the cations. The mean bond length averages each kind of bond's median. The formation energy is from the elements' crystals and molecules, whose runs had their own cutoff and k-meshes, with no correction. The electrons' responses are plain r²SCAN's. The spectrum is of independent electrons on a finer mesh, with the empty bands raised by HSE06's shift. Tauc's line is fitted where α is 30,000 to 200,000 per cm, and no gap is given where it ends well below the cells' lowest transitions. The index is at 633 nm, from ε∞ in a finite field, with that spectrum's dispersion.", "check_against_measurements": {"summary": "Against measurements on dense films and bulk glasses of oxides and oxynitrides, this method's mean error, and its root-mean-square error in a change, were: density 1% low and 5% (45 cases); Young's modulus 18% low and 21% (29 cases); index 1% high and 3% (34 cases); dielectric constant κ 3% low and 37% (76 cases); Tauc gap 13% low and 23% (31 cases, and 1 with no value). Over amorphous materials of all sorts, they were 1% high and 2% for 50 bond lengths, and 1% high and 13% for 53 coordination numbers. No formation energy or thermal conductivity was compared.", "properties": {"density": {"bar": "met", "least_change_taken_as_resolved": "12%"}, "Young's modulus": {"bar": "missed, with an error in a change of 21% (23% among films), against a bar of 11% and 64% for predicting no change", "least_change_taken_as_resolved": "26%"}, "refractive index": {"bar": "missed, with an error in a change of 4.1% among films, against a bar of 3.5% and 19% for predicting no change", "least_change_taken_as_resolved": "7%"}, "dielectric constant κ": {"bar": "missed, with an error in a change of 37% (45% among films), against a bar of 15% and 90% for predicting no change", "least_change_taken_as_resolved": "57%"}, "Tauc gap": {"bar": "missed, with an error in a change of 23%, against a bar of 9% and 39% for predicting no change", "least_change_taken_as_resolved": "26%"}, "mean bond length": {"bar": "missed, with an error in a change of 2.7% among films, against a bar of 2% and 22% for predicting no change", "least_change_taken_as_resolved": "4%"}, "mean coordination number": {"bar": "missed, with an error in a change of 13% (15% among films), against a bar of 10% and 69% for predicting no change", "least_change_taken_as_resolved": "17%"}}}, "atoms_in_the_cell": {"Al": 4, "Hf": 22, "O": 66, "Si": 8}, "density_g_per_cm3": 7.224, "youngs_modulus_gpa": 120.566, "mean_coordination": 5.441, "mean_bond_length_angstrom": 1.985, "formation_energy_ev_per_atom": -3.469, "bulk_modulus_gpa": 81.805, "shear_modulus_gpa": 48.058, "failures": [], "structure_from_the_learned_potential": {"cubic_cell_side_angstrom": 10.811, "positions_angstrom": {"Al": [[10.682, 9.825, 5.745], [8.763, 9.513, 8.444], [4.594, 9.344, 5.459], [10.396, 8.442, 10.763]], "Hf": [[4.734, 8.766, 10.341], [0.274, 3.667, 6.519], [6.478, 10.458, 1.78], [0.46, 5.811, 1.191], [10.492, 1.165, 8.29], [1.575, 5.93, 8.922], [7.487, 2.218, 4.306], [2.008, 7.727, 5.65], [6.241, 5.613, 3.861], [1.911, 4.572, 3.646], [0.51, 0.583, 0.505], [2.351, 1.143, 5.933], [7.218, 6.963, 9.468], [6.779, 3.993, 0.948], [9.673, 10.409, 3.145], [9.194, 3.979, 9.732], [7.061, 4.853, 6.964], [1.639, 9.538, 8.348], [9.58, 6.579, 4.58], [5.508, 1.762, 6.786], [4.095, 5.74, 0.756], [3.829, 3.619, 8.885]], "O": [[1.654, 0.715, 8.37], [3.572, 5.696, 7.896], [4.998, 9.799, 2.895], [1.737, 9.849, 6.285], [4.078, 7.867, 6.448], [5.139, 7.199, 3.598], [5.254, 5.44, 5.752], [7.199, 0.723, 0.306], [2.345, 5.753, 1.894], [3.68, 2.03, 10.116], [7.353, 8.665, 1.517], [1.45, 7.515, 7.648], [1.01, 7.298, 10.559], [3.527, 2.368, 7.102], [8.96, 3.574, 1.167], [5.675, 5.425, 1.883], [0.57, 3.751, 2.101], [0.038, 5.929, 3.215], [0.405, 10.605, 4.23], [6.54, 8.876, 9.62], [2.365, 0.647, 1.067], [6.091, 6.578, 7.775], [8.582, 0.42, 8.956], [6.072, 1.017, 8.555], [1.595, 3.227, 5.086], [7.748, 5.866, 5.318], [2.99, 1.259, 4.053], [10.574, 2.02, 10.158], [7.506, 2.831, 9.877], [10.286, 9.955, 7.525], [7.713, 9.067, 7.187], [10.249, 1.36, 2.042], [8.959, 10.054, 5.151], [3.688, 3.736, 3.247], [10.319, 5.322, 5.906], [1.488, 4.16, 7.978], [0.023, 5.026, 10.154], [10.332, 9.732, 1.315], [0.345, 9.89, 9.897], [5.24, 6.8, 10.281], [5.089, 4.103, 10.65], [0.019, 8.032, 5.364], [2.785, 4.989, 10.18], [4.781, 10.601, 0.387], [7.095, 0.676, 5.929], [3.235, 8.74, 4.221], [5.382, 2.066, 4.523], [9.062, 8.173, 9.539], [9.624, 7.175, 1.058], [6.281, 9.145, 5.099], [6.833, 3.664, 3.063], [4.691, 1.722, 1.932], [4.246, 0.076, 6.227], [2.337, 5.992, 4.927], [7.263, 3.106, 6.062], [9.676, 3.052, 7.963], [8.351, 5.388, 8.394], [3.91, 7.94, 1.394], [0.277, 1.548, 6.392], [7.732, 0.523, 3.088], [9.345, 2.924, 3.815], [7.976, 6.315, 2.911], [7.703, 5.45, 10.776], [9.219, 8.377, 3.324], [5.58, 3.664, 7.887], [3.365, 9.042, 9.056]], "Si": [[4.151, 2.188, 3.458], [7.473, 9.904, 5.841], [9.96, 2.96, 2.311], [4.255, 8.373, 2.943], [4.661, 6.419, 6.949], [3.836, 1.12, 0.608], [7.267, 1.229, 9.599], [8.45, 7.631, 2.109]]}}, "structure_relaxed_by_dft": {"cubic_cell_side_angstrom": 10.691, "positions_angstrom": {"Al": [[10.64, 9.849, 5.795], [8.485, 9.289, 8.39], [4.835, 9.251, 5.037], [10.318, 8.252, 0.01]], "Hf": [[4.989, 8.881, 10.107], [0.328, 3.62, 6.425], [6.297, 10.277, 2.083], [0.443, 5.684, 1.243], [10.211, 1.182, 8.203], [1.481, 5.907, 8.832], [7.505, 2.196, 4.328], [1.93, 7.686, 5.544], [6.015, 5.512, 3.788], [2.001, 4.633, 3.675], [0.565, 0.557, 0.294], [2.286, 1.071, 5.463], [7.256, 6.777, 9.321], [6.61, 3.877, 0.943], [9.765, 10.391, 3.103], [9.051, 3.831, 9.7], [6.879, 4.723, 6.865], [1.752, 9.528, 8.318], [9.409, 6.537, 4.612], [5.367, 1.589, 6.733], [4.056, 5.8, 0.589], [3.637, 3.551, 8.706]], "O": [[1.363, 0.802, 8.918], [3.511, 5.819, 7.856], [4.599, 9.583, 3.19], [1.767, 9.812, 6.283], [4.104, 7.875, 6.096], [4.799, 7.084, 3.538], [5.113, 5.375, 5.692], [6.997, 0.415, 0.413], [2.395, 5.698, 1.912], [3.728, 1.991, 9.954], [7.091, 8.536, 1.527], [1.458, 7.57, 7.673], [1.06, 7.089, 10.563], [3.343, 2.119, 6.952], [8.9, 3.581, 1.252], [5.546, 5.36, 1.804], [0.673, 3.736, 2.123], [0.06, 5.89, 3.284], [0.643, 10.626, 4.251], [6.771, 8.856, 9.231], [2.305, 0.871, 1.107], [6.027, 6.556, 7.643], [8.375, 0.343, 8.873], [5.854, 0.847, 8.564], [1.521, 3.106, 4.882], [7.595, 5.663, 5.23], [3.04, 1.436, 3.675], [10.12, 2.002, 10.097], [7.313, 2.646, 9.922], [10.17, 9.875, 7.555], [7.878, 8.737, 6.852], [10.279, 1.366, 1.981], [9.041, 10.267, 5.091], [3.944, 3.969, 3.495], [10.166, 5.302, 5.961], [1.569, 4.079, 7.881], [10.64, 4.949, 10.028], [10.196, 9.647, 1.268], [0.589, 9.484, 9.919], [5.358, 6.905, 10.146], [5.016, 4.185, 10.378], [10.638, 8.041, 5.382], [2.679, 4.921, 10.065], [4.631, 10.47, 0.67], [6.982, 0.532, 5.979], [2.477, 8.244, 3.678], [5.431, 1.957, 4.45], [9.076, 7.941, 9.404], [9.476, 7.082, 1.126], [6.549, 9.06, 4.651], [6.782, 3.617, 3.07], [4.771, 2.016, 1.802], [4.229, 0.002, 5.84], [2.182, 5.797, 5.228], [7.235, 2.93, 6.124], [9.561, 3.074, 7.817], [8.173, 5.229, 8.287], [3.874, 7.935, 1.174], [0.401, 1.476, 6.411], [7.737, 0.545, 3.063], [9.365, 2.868, 3.848], [7.79, 6.306, 2.947], [7.629, 5.291, 10.669], [9.062, 8.399, 3.329], [5.361, 3.525, 7.688], [3.585, 9.15, 8.863]], "Si": [[4.285, 2.379, 3.382], [7.589, 9.763, 5.665], [9.951, 2.927, 2.322], [3.827, 8.155, 2.787], [4.588, 6.454, 6.828], [3.802, 1.204, 0.645], [7.066, 1.049, 9.617], [8.288, 7.597, 2.142]]}}, "run_times": ["melt and quench on the learned potential PET-MAD-S 1.6, 3 runs (100 atoms): 4,158 to 5,139 s each on 4 vCPUs (Intel Xeon).", "r²SCAN+rVV10 relaxation in VASP, 6 runs (100 to 102 atoms): 270 to 1,164 s each on 16 vCPUs (AMD EPYC, Intel Xeon).", "r²SCAN response to a field in VASP, 4 runs (100 to 102 atoms): 669 to 1,671 s each on 16 vCPUs (AMD EPYC, Intel Xeon).", "r²SCAN+rVV10 force constants in VASP, 4 runs (100 to 102 atoms): 556 to 889 s each on 16 vCPUs (AMD EPYC).", "r²SCAN+rVV10 elastic constants in VASP, 6 runs (100 to 102 atoms): 739 to 1,478 s each on 16 vCPUs (AMD EPYC, Intel Xeon).", "HSE06 levels in VASP, 4 runs (100 to 102 atoms): 163 to 313 s each on 16 vCPUs (AMD EPYC, Intel Xeon).", "r²SCAN optical spectrum in VASP, 4 runs (100 to 102 atoms): 662 to 1,023 s each on 16 vCPUs (AMD EPYC, Intel Xeon).", "melt and quench on the learned potential PET-MAD-S 1.6 (with VASP's single points, to correct its pressure), 3 runs (100 to 102 atoms): 6,380 to 8,409 s each on 4 vCPUs (AMD EPYC)."]}